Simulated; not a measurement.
{"formula": "Ca2PtZn3Ga4", "space_group": "P-4m2", "property": "Bader charges", "method": {"name": "r²SCAN, with Bader's analysis of the density", "program": "our DFT code", "known_error": "In our tests on over 100 crystals, our DFT code's and VASP's mean charges of an element differed by 0.01 e in the median, and by about 0.3 e at most, in perchlorates, where our DFT code's match a calculation with all the electrons."}, "notes": ["Sites are numbered by element in the order of the structure's list, and are given only where an element's atoms differ by 0.05 e or more.", "A Bader charge is not an oxidation state: in a salt it's usually smaller, and in an alloy it also counts how the atoms share the space.", "Our own script averages the atoms' charges, and gives any maximum of the density on a bond between two like atoms of a non-metal or metalloid to those atoms.", "Electrons between the atoms, as in an electride, count as an atom's unless the density has a maximum there.", "The values leave out spin–orbit coupling."], "values": {"mean_charges_e": {"Ca": 1.41, "Pt": -1.28, "Zn": -0.26, "Ga": -0.19}, "charges_of_unlike_sites_e": {"Zn1": 0.04, "Zn2": -0.41, "Ga1": -0.25, "Ga2": -0.26, "Ga3": -0.12}, "mean_basin_volumes_Å3": {"Ca": 14.2, "Pt": 25.7, "Zn": 18.3, "Ga": 19.6}}, "structure": {"cell": {"a": 4.187, "c": 10.687}, "sites": [["Ca", "2g", 0, 0.5, 0.2458], ["Pt", "1a", 0, 0, 0], ["Zn", "1b", 0.5, 0.5, 0], ["Zn", "2g", 0, 0.5, 0.6379], ["Ga", "1c", 0.5, 0.5, 0.5], ["Ga", "1d", 0, 0, 0.5], ["Ga", "2g", 0, 0.5, 0.8683]], "relaxed_in": "r²SCAN", "starting_structure": "a calculated one from the Alexandria database"}, "ground_state": {"method": "r²SCAN", "program": "our DFT code", "energy_above_hull_meV_per_atom": 50, "magnetic_order": "none"}, "run_times": {"this_property": ["Our DFT code, r²SCAN single point with Bader charges (10 atoms, 486 k-points): 49 s on 4 vCPUs (AMD EPYC)."]}}